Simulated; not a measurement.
{"formula": "YCu3Fe4O12", "space_group": "Im-3", "property": "magnetic ordering temperature, exchange couplings and magnons", "method": {"name": "r²SCAN linear response, with a classical Monte Carlo", "program": "The DFT code and UppASD 6.0.2"}, "notes": ["The spins are turned slightly, with all the electrons free to relax, and the energy is mapped on E = −Σ J e·e over pairs of unit vectors, so a positive J favours parallel spins.", "The magnons are from linear spin-wave theory without anisotropy.", "The response leaves out the U with which the crystal was relaxed.", "The Curie–Weiss temperature is much rougher than an ordering temperature, and can have the wrong sign where couplings compete.", "A coupling's neighbours are the number of such pairs that an atom of its first site has, on average.", "With the same couplings, quantum spins S would have mean-field and Curie–Weiss temperatures (S + 1)/S times as large as these classical ones.", "The remaining notes are on the crystal's structure and ground state.", "The measured crystal that matches it was made under high pressure, and may be only metastable at normal pressure.", "r²SCAN binds monovalent Cu in oxides too weakly against divalent Cu and the metal, by about 0.1 eV for each Cu atom in our test against measurement. So it makes Cu₂O unstable against CuO and Cu, though the real one is stable.", "In our tests on oxides, the gap in r²SCAN with a U missed measured ones by 0.5 eV on average, and was about as often too wide as too narrow.", "r²SCAN+U can choose the wrong magnetic order, or give one to a crystal that really has none."], "structure": {"cell": {"a": 7.365}, "sites": [["Y", "2a", 0, 0, 0], ["Cu", "6b", 0, 0.5, 0.5], ["Fe", "8c", 0.25, 0.25, 0.25], ["O", "24g", 0, 0.1648, 0.3085]], "relaxed_in": "r²SCAN+U (U = 2.5 eV on Fe)", "starting_structure": "a measured one from the Crystallography Open Database"}, "values": {"neel_temperature_K": 573, "mean_field_temperature_K": 791, "curie_weiss_temperature_K": -805, "model_keeps_the_order": true, "magnon_bandwidth_meV": 93, "fastest_magnon_speed_km_per_s": 29, "mean_spins_with_what_they_induce_μB": {"Fe": 4.69}, "chief_couplings": [{"pair": "Fe–Fe", "distance_Å": 3.68, "neighbours": 6, "spins": "opposed", "J_meV": -33.7}, {"pair": "Fe–Fe", "distance_Å": 5.21, "neighbours": 6, "spins": "parallel", "J_meV": -1.7}, {"pair": "Fe–Fe", "distance_Å": 5.21, "neighbours": 6, "spins": "parallel", "J_meV": 1.0}, {"pair": "Fe–Fe", "distance_Å": 7.37, "neighbours": 6, "spins": "parallel", "J_meV": 1.2}]}, "measured": ["The measured magnetic order is ferrimagnetic (Etani et al., Journal of the American Chemical Society, 2013).", "The measured Curie temperature is 250 K, where charge disproportionation of the iron sets in too (Etani et al., Journal of the American Chemical Society, 2013).", "A real order can be non-collinear, or repeat over a longer distance than any of the few arrangements that are calculated."], "ground_state": {"method": "r²SCAN+U", "program": "dft", "energy_above_hull_meV_per_atom": 24, "magnetic_order": "antiferromagnetic"}, "notes_on_the_results": {"notes": ["In this calculation it is an insulator.", "All of one atom's couplings add up to: Fe +205 meV. In such a sum each counts as positive where it favours this order. The model fades them out between 7 and 14 Å, and each sum is of the faded ones, though the chief couplings are given whole. In the model, parallel spins lie 206 meV per spin above this order, with the structure held.", "In the model this order is stable against every small turn, so no spiral, canting or other order lies lower.", "The response is on a k-mesh of 125 points, with a smearing of 0.05 eV.", "For Cr, Mn, Fe and Ni, r²SCAN's couplings are usually too strong (judging by Alaei et al., arXiv:2504.15764). Classical spins order too low, which partly hides that in the temperature."]}, "run_times": {"this_property": ["r²SCAN single point (40 atoms, 54 k-points, spin-polarised, light settings): 7 s on 16 vCPUs (AMD EPYC).", "r²SCAN single point with exchange couplings (40 atoms, 5×5×5 k-mesh, spin-polarised): 8.2 min on 16 vCPUs (Intel Xeon).", "UppASD, classical Heisenberg Monte Carlo temperature scan with the model's ground state and spin waves (8 spins and 1,000 couplings per cell, supercells of some thousands of spins): 2.7 min on 2 vCPUs (AMD EPYC).", "Together these used 2.3 vCPU-hours."]}}